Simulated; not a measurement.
{"fragment": "SiH2Cl", "formula": "SiH2Cl", "covered_by": "N(CH3)2*, 5 in the cell, or 4.0 a nm²", "face": "tetragonal WSi₂(112)", "about": "Part of a network of reactions for the thermal atomic layer deposition of WSi2 on itself. The slab was cut from the crystal at rev-vdW-DF2's lattice (a = 3.226, c = 7.858 Å), and is 8.4 Å thick, with its lowest 57% of atoms held and Si outermost. In rev-vdW-DF2 it had the lowest surface energy of 19 endings of 9 low-index faces that aren't polar, each in its smallest cell, at chemical potentials midway between those of the film's equilibria with its two neighbouring solids. In rev-vdW-DF2's tests of this slab with Cl, CO and an adatom, a finer k-mesh than the energies' moved an energy of adsorption by up to 0.005 eV (0.3%), a wider cell (where the site was the same) by 0.04 eV (2.4%), and more held layers by 0.09 eV (5.5%), where the percentages are of those energies' mean size. Its outer atoms shift off their symmetric places, in patterns that lie within 0.02 eV a cell of one another. The film is taken to be this form of the crystal, though it may grow in another, or be amorphous.", "method": "Plane-wave PAW DFT in our DFT code. rev-vdW-DF2 made the structures and vibrations, from starts that learned potentials proposed, and r²SCAN+rVV10, optB88-vdW and RPBE are single points on those structures. optB88-vdW is close kin to rev-vdW-DF2, so their agreement shows little. RPBE has no dispersion, so it binds large fragments too weakly, to the slab and to each other. A star marks what is adsorbed. Energies are electronic, with no zero-point energy unless they say so. PET-MAD ran with D3 dispersion. The slab is W24Si60, with its lowest 48 atoms held, in a cell of 1.24 nm² by 25 Å, with a dipole correction. Its k-mesh is 2×2 shifted for structures and 3×3 for energies, which are extrapolated from a Gaussian smearing of 0.2 eV. Each energy had a search for lower electronic states. rev-vdW-DF2's also tested for a magnet, and the other methods have spin only where it found one. In a bond or a structure the slab's atoms are marked (s) and the layer's (l), and z is from the slab's highest atom under the layer alone. Atoms count as bonded within 1.22 times the sum of their covalent radii plus 0.1 Å, and hollows of different stacking aren't told apart. Wavenumbers are with the slab held still, so by the reduced mass the stretch of a bond to one of its atoms is too low, by up to about half where that atom is much the lighter. The layer is held still too, so the stretch of a heavy atom's bond to one of its light atoms can be several times too low. The layer's copies are spectators, and whatever the equation names is added to them. Every structure has that same count, which stay whole on the slab but are arranged anew, and its energy is taken against the layer alone, as its own search arranged it, which needn't be the lowest way. What is added can squeeze the spectators into the rest of a small cell, which can cost more than on a wide face at this coverage. Only a metal atom that is added, bare or in a complex, may bond to spectators, and not if one of its ligands is their like. Any other bond to one counts as another species, and so as another step. Whether such a layer would form, or last at a process's temperature, isn't tested here.", "the_layer_alone_in_rev-vdW-DF2": {"copies_by_their_bonds": {"N to 1 Si": 5}}, "known_errors": ["Against 9 binding energies of H, O and small molecules on Ru, Rh and Ir, derived from measurements, the mean absolute error was 0.33 eV (29% of the mean size) in rev-vdW-DF2, 0.49 (43%) in r²SCAN+rVV10, 0.33 (29%) in optB88-vdW and 0.29 (25%) in RPBE. In rev-vdW-DF2, all of them were too strong. RPBE's error is mostly that of NH₃ and two alkanes, which it binds too weakly or not at all. In rev-vdW-DF2, 7 differences between them of over 0.2 eV (0.61 on average) were 25% off, and 100% had the right sign. So rev-vdW-DF2 missed our pass mark (0.2 eV and 25%, with differences under 50% off and 85% right in sign). Trends between faces are barely tested. No measured case had a halogen, a precursor or a large ligand, or was on Mo or a compound.", "That check is of clean faces. Among spectators only two values were checked, water's binding among O on Ru and CO's barrier to burning among O on Rh (with 0.44 of a layer, against the measured 0.5), and the mean absolute error was 0.18 eV (20% of the mean size) in rev-vdW-DF2, 0.33 (37%) in r²SCAN+rVV10, 0.18 (21%) in optB88-vdW and 0.27 (30%) in RPBE. These are too few for a pass.", "A lower arrangement may exist. A fragment that is no step's reactant has seldom had such a start.", "Of 161 random states and tops on covered faces, a search twice as long from another seed found one lower by over 0.1 eV for 29 (18%), by 1.12 eV at most, and only a higher one for 25. It found one for 1 of the 2 that had none.", "In 14 random cases with no spin in the narrower cells, VASP's r²SCAN+rVV10 gave the saddles' heights over their two ends within 0.008 eV of this program's on average (1.0% of their mean size), and 0.04 eV at worst."], "search": "The learned potential PET-MAD relaxed 68 starts, and then 32 changes to the lowest. Some were set aside, as it broke up (3 starts); one of the slab's atoms left its site (1 start). Another learned potential relaxed the lowest again. DFT relaxed 4 of the proposed structures.", "reaction": "SiH4(g) + HCl(g) → SiH2Cl* + 1.5 H2(g)", "its_energy_eV": {"covered": {"rev-vdW-DF2": -1.23, "r²SCAN+rVV10": -1.35, "optB88-vdW": -1.34, "RPBE": -0.2, "range": "1.15 eV, 112% of their mean size (0.12 eV without RPBE)", "signs": "agree"}, "clean": {"rev-vdW-DF2": -1.7, "r²SCAN+rVV10": -1.8, "optB88-vdW": -1.76, "RPBE": -1.2}}, "rise_from_the_clean_face_eV": {"rev-vdW-DF2": 0.46, "r²SCAN+rVV10": 0.45, "optB88-vdW": 0.42, "RPBE": 1.0, "range": "0.58 eV, 100% of their mean size (0.04 eV without RPBE)", "signs": "agree"}, "in_rev-vdW-DF2": {"bonded": "Si to 1 Si", "bonded_on_the_clean_face": "Si to 1 Si", "bonds_to_the_slab_Å": {"Si1–Si(s)": [2.36]}, "own_bonds_Å": {"Si1–H2": 1.49, "Si1–H3": 1.49, "Si1–Cl4": 2.12}, "bader_charge_e": -0.18, "bader_charges_e": {"Si1": 1.86, "H2": -0.64, "H3": -0.64, "Cl4": -0.76}, "work_function_eV": {"the_layer_alone": 3.69, "with_it": 4.08}, "wavenumbers_cm-1": "67 71 108 185 287 467 541 665 751 936 2147 2201", "to_the_nearest_spectators_Å": ["H2–H(l) 2.09", "Si1–H(l) 2.84", "Si1–H(l) 2.89"], "structure_Å": "Si1 0.00 0.00 2.09; H2 -1.44 -0.19 2.40; H3 0.29 1.46 2.13; Cl4 0.96 -0.80 3.80; Si(s) 0.63 -0.74 -0.06; H(l) -2.79 1.11 3.33; H(l) 2.76 0.63 1.85; H(l) -1.21 -2.56 2.65"}, "run_times": ["a search for a fragment's layers with the learned potential PET-MAD (165 atoms): 5,395 s on 16 vCPUs (AMD EPYC).", "anneals by molecular dynamics, and relaxations with a learned potential, and not DFT (129 atoms): 86 s on one shared H100.", "relaxations with a learned potential, and not DFT, 2 runs (129 to 133 atoms): 1 s each on one shared H100.", "rev-vdW-DF2 relaxation of a slab in our DFT code, 9 runs (129 to 133 atoms): 92 to 363 s each on 16 vCPUs (AMD EPYC, Intel Xeon).", "rev-vdW-DF2 single point on a slab in our DFT code, with a search for lower electronic states, 3 runs (129 to 133 atoms): 35 to 607 s each on 16 vCPUs (AMD EPYC, Intel Xeon).", "a search for a fragment's poses with the learned potential PET-MAD (88 atoms): 281 s on 16 vCPUs (AMD EPYC).", "a search for a fragment's poses among spectators with the learned potential PET-MAD (133 atoms): 633 s on 16 vCPUs (AMD EPYC).", "r²SCAN+rVV10 single point on a slab in our DFT code, with a search for lower electronic states, 2 runs (129 to 133 atoms): 169 to 307 s each on 16 vCPUs (AMD EPYC, Intel Xeon).", "optB88-vdW single point on a slab in our DFT code, with a search for lower electronic states, 2 runs (129 to 133 atoms): 39 to 59 s each on 16 vCPUs (AMD EPYC).", "RPBE single point on a slab in our DFT code, with a search for lower electronic states, 2 runs (129 to 133 atoms): 49 to 60 s each on 16 vCPUs (AMD EPYC, Intel Xeon).", "rev-vdW-DF2 force constants of an adsorbate by finite differences in our DFT code (133 atoms): 694 s on 16 vCPUs (Intel Xeon)."]}